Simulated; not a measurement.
{"formula": "K3Ba2PaSe6", "space_group": "C2/m", "property": "Bader charges", "method": {"name": "r²SCAN+rVV10, with Bader's analysis of the density", "program": "our DFT code", "known_error": "In our tests on over 100 crystals, our DFT code's and VASP's mean charges of an element differed by 0.01 e in the median, and by about 0.3 e at most, in perchlorates, where our DFT code's match a calculation with all the electrons."}, "notes": ["A Bader charge is not an oxidation state: in a salt it's usually smaller, and in an alloy it also counts how the atoms share the space.", "Our own script averages the atoms' charges, and gives any maximum of the density on a bond between two like atoms of a non-metal or metalloid to those atoms.", "The values leave out spin–orbit coupling.", "The remaining notes are on the crystal's structure and ground state.", "Few compounds of Pa have been made, so a missing competing phase is likelier than usual.", "The gap in r²SCAN+rVV10 is typically 20 to 30% too narrow, by our tests.", "With spin–orbit coupling a gap in r²SCAN+rVV10 is usually too narrow, so it needn't be nearer the real one than the gap without."], "values": {"mean_charges_e": {"K": 0.81, "Ba": 1.43, "Pa": 2.21, "Se": -1.25}, "mean_basin_volumes_Å3": {"K": 22.7, "Ba": 28.2, "Pa": 20.4, "Se": 42.7}}, "structure": {"cell": {"a": 7.89, "b": 13.631, "c": 7.916, "beta": 109.71}, "sites": [["K", "2a", 0, 0, 0], ["K", "4g", 0, 0.3283, 0], ["Ba", "4h", 0, 0.1661, 0.5], ["Pa", "2d", 0, 0.5, 0.5], ["Se", "4i", 0.2832, 0, 0.7159], ["Se", "8j", 0.2191, 0.3537, 0.7181]], "relaxed_in": "r²SCAN+rVV10", "starting_structure": "a calculated one from the Alexandria database"}, "ground_state": {"method": "r²SCAN+rVV10", "program": "our DFT code", "energy_above_hull_meV_per_atom": 0, "magnetic_order": "none"}, "run_times": {"this_property": ["Our DFT code, r²SCAN+rVV10 single point with Bader charges (12 atoms, 96 k-points): 22 s on 16 vCPUs (Intel Xeon)."]}}